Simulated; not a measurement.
{"material": "amorphous SiO₂/largely crystalline HfO₂ with an oxide layer of 75% V and 25% Y", "family": "dipole layers between amorphous silica and largely crystalline hafnia", "design": {"dopant": "V", "codopant": "Y", "share": 25}, "added_cations_1e14_per_cm2": {"V": 5.44, "Y": 1.81}, "method": "Learned potentials made this structure. NEP89 quenched the two films, and PET-MAD relaxed them, and then, with every mass set to 25 u, melted the middle of the stack at 5000 K, held it at 3200 K for 4.5 ps, cooled it to 1400 K in 9 ps and then to 100 K, and relaxed it. r²SCAN at 500 eV (PAW, Γ point, dipole correction) then relaxed it for up to 12 steps, towards 0.12 eV/Å. Atoms tagged 0 stayed where the potentials put them, and those tagged 2 moved as one body. The undoped stacks' and crystalline oxides' values were calculated beforehand in the DFT code, with the same PAW files. A threshold shift is the vacuum step of a blank, which is the same stack with a layer of HfO₂, less this stack's.", "check_against_measurements": "This method missed its check: for six elements, differences between mean shifts were 0.32 V off, where 0.25 was allowed and predicting no change gives 0.44. That supports a large change's direction, and not its size. The other quantities are unchecked. No measured shift was compared for V. Measured with Y alone, in other stacks: −0.14 V for 0.1 nm of its oxide, and −0.22 V for 0.7 nm (Zheng et al., IEEE Transactions on Electron Devices, 2022).", "limits": "There is no silicon channel, gate metal or fixed charge, and the layer was put at the interface by hand. The potentials have no explicit long-range electrostatics. PET-MAD's energies favour large dipoles more than r²SCAN's do, so it probably exaggerates differences between layers. The slab's free faces can set its gap. The melt's height is fixed by an assumed volume for each oxide, which the added thickness mostly repeats.", "note": "This is one small glass. Its step scatters from glass to glass by 0.6 to 1.2 V, depending on the layer, so only the mean of many is a prediction. A state's shares are as the DFT code divides it among the atoms, and another division would give other shares.", "zero_of_the_shifts": "The blank only adds HfO₂ to HfO₂, which should shift nothing, yet its vacuum step lies 0.26 ± 0.05 V from that of the stack with no layer, for an unknown cause. So the zero of these shifts is unsure by about that much, and those from the blank were mostly more negative than the measured ones.", "threshold_shift_of_all_cells_V": {"mean": -0.318, "standard_error": 0.074, "cells": 126, "mean_from_the_stack_with_no_layer": -0.05}, "r2SCAN": {"vacuum_step_hafnia_less_silica_eV": 0.61, "slab_gap_eV": 1.399, "highest_filled_state_shares": {"O": 0.96, "Si": 0.0, "Hf": 0.04, "Y": 0.0, "V": 0.0}, "lowest_empty_state_shares": {"O": 0.22, "Si": 0.02, "Hf": 0.0, "Y": 0.0, "V": 0.76}, "threshold_shift_V": -1.157, "largest_force_left_eV_per_angstrom": 0.111, "dopants": {"V": {"effective_coordination_number": 3.9, "oxygen_bond_angstrom": 1.725, "share_of_its_oxygens_on_Si": 0.26, "share_of_its_oxygens_on_Hf": 0.48}, "Y": {"effective_coordination_number": 5.65, "oxygen_bond_angstrom": 2.31, "share_of_its_oxygens_on_Si": 0.31, "share_of_its_oxygens_on_Hf": 0.46}}, "Si_O_Si_bridges": 41, "oxygens_on_one_Si": 13, "O_O_bonds": 0}, "structure_from_the_learned_potentials": {"cell_angstrom": [10.5, 10.5, 30.0], "elements": "O O Si Si O O O O O Si O O O Si Si Si O O Si O Si O O Si O Si O Si O O O O O O O Si Si O Si O Si Si Si O O O Si Si O Si O O O O Si O O Si O O O O O O Si O O O O O Si O Hf O O O O Hf Hf Hf O O O O O Hf O Hf O Hf O O O O Hf Hf O O Hf O O O Hf Hf Hf O O O O Hf O O Hf O O Hf Hf O O O O O O O O Hf O Hf O O O O Hf O O O Hf Hf O Hf O O Hf O Y V O V V Y O O O O O O O O V O O O O V O O O O O V", "tags": "01011100010100111110101100111011011000000010000101000001101110110101001122121222111121212111222212121112122211222112112212211112111212212221121211111111111111111111111111", "positions_angstrom": [[4.548, 9.423, 6.355], [9.836, 3.483, 9.529], [1.286, 8.733, 8.964], [0.713, 2.45, 9.852], [6.562, 1.844, 13.112], [3.684, 1.812, 10.995], [8.358, 1.677, 8.526], [8.595, 7.397, 7.819], [8.01, 4.345, 7.631], [4.342, 5.619, 10.207], [7.079, 8.586, 5.866], [0.425, 1.473, 11.066], [4.397, 6.359, 8.742], [4.321, 5.8, 7.246], [6.485, 0.276, 12.707], [3.676, 0.882, 12.328], [8.925, 8.43, 10.373], [6.641, 6.394, 13.76], [9.328, 4.69, 10.824], [0.946, 1.65, 8.508], [9.357, 7.316, 9.269], [2.76, 8.645, 8.277], [5.954, 1.555, 9.755], [10.163, 7.002, 16.685], [8.089, 6.135, 5.64], [7.242, 4.876, 6.286], [6.649, 10.139, 14.201], [4.548, 2.419, 9.769], [7.597, 10.258, 11.651], [6.336, 0.711, 5.384], [0.419, 5.859, 15.758], [2.82, 5.762, 10.798], [6.229, 2.314, 7.423], [7.893, 9.58, 16.496], [0.268, 4.974, 11.515], [0.662, 1.818, 6.897], [0.393, 9.435, 6.29], [3.767, 2.085, 8.357], [6.037, 2.273, 5.825], [2.039, 2.406, 6.321], [8.977, 3.139, 8.095], [6.831, 1.205, 8.424], [0.949, 10.487, 11.533], [0.237, 0.528, 5.991], [6.647, 10.227, 7.803], [4.456, 2.57, 5.685], [3.451, 2.866, 6.94], [8.77, 9.133, 11.852], [1.895, 8.942, 5.848], [1.85, 4.602, 11.367], [9.952, 2.892, 6.812], [6.951, 3.549, 5.314], [3.434, 4.455, 7.222], [9.718, 8.455, 5.696], [8.378, 7.651, 6.232], [4.75, 4.033, 9.993], [1.84, 3.531, 10.123], [3.227, 8.516, 6.703], [10.196, 9.815, 12.243], [8.132, 4.052, 11.591], [2.26, 0.112, 12.443], [3.613, 6.975, 6.375], [4.058, 6.936, 13.778], [5.256, 6.403, 11.32], [6.135, 9.835, 6.305], [8.907, 5.893, 9.868], [0.512, 7.299, 9.141], [8.412, 8.256, 13.135], [0.296, 9.447, 7.903], [5.799, 5.492, 6.68], [5.248, 6.194, 12.957], [1.416, 9.597, 10.282], [1.416, 0.157, 23.156], [5.251, 8.911, 22.677], [8.658, 7.105, 16.071], [0.048, 0.161, 24.629], [1.594, 6.942, 20.853], [9.253, 1.906, 24.257], [1.415, 7.157, 23.155], [9.253, 8.905, 24.259], [1.5, 3.593, 20.976], [3.066, 4.095, 15.209], [4.008, 7.689, 20.602], [8.791, 9.759, 19.144], [5.296, 7.16, 24.635], [4.065, 0.604, 18.094], [8.108, 0.156, 24.685], [0.699, 5.35, 19.635], [2.528, 1.907, 22.873], [7.176, 5.331, 20.194], [3.219, 9.13, 18.31], [9.123, 4.85, 19.714], [0.048, 7.16, 24.63], [8.108, 3.657, 24.684], [4.0, 8.905, 24.26], [6.664, 7.157, 23.162], [4.066, 3.706, 20.984], [0.0, 5.413, 22.672], [8.987, 3.206, 18.361], [7.776, 1.907, 22.873], [7.425, 1.329, 18.219], [2.104, 1.452, 19.062], [3.639, 5.623, 20.694], [1.415, 3.657, 23.156], [3.021, 2.13, 20.765], [8.107, 7.156, 24.686], [5.296, 0.159, 24.634], [7.777, 5.408, 22.872], [3.723, 1.753, 13.706], [1.489, 2.379, 17.245], [7.778, 8.906, 22.873], [5.296, 3.659, 24.636], [4.0, 5.406, 24.262], [2.065, 0.266, 16.661], [0.508, 3.848, 18.218], [4.001, 1.906, 24.262], [6.819, 1.915, 20.185], [6.793, 7.253, 20.95], [0.001, 8.911, 22.673], [5.25, 5.412, 22.678], [2.676, 5.23, 19.027], [0.048, 3.658, 24.628], [2.855, 3.658, 24.684], [10.218, 1.463, 17.851], [5.292, 0.674, 16.466], [10.357, 0.53, 19.614], [8.824, 4.105, 16.515], [6.665, 0.156, 23.162], [6.646, 0.134, 21.047], [6.807, 3.669, 21.138], [4.965, 10.412, 12.212], [2.856, 0.156, 24.684], [2.367, 8.938, 20.272], [0.0, 1.912, 22.671], [2.529, 8.907, 22.869], [1.314, 0.09, 21.056], [9.252, 5.407, 24.258], [6.664, 3.657, 23.162], [5.249, 1.912, 22.678], [7.462, 8.186, 14.892], [2.443, 3.961, 12.705], [2.855, 7.157, 24.683], [5.592, 8.912, 20.561], [2.528, 5.407, 22.871], [4.832, 4.142, 17.837], [7.538, 10.119, 18.032], [5.309, 5.565, 19.472], [3.755, 3.529, 13.915], [10.099, 4.332, 15.411], [7.235, 3.936, 13.584], [0.34, 8.489, 16.412], [9.348, 4.387, 13.942], [3.49, 2.482, 17.267], [7.669, 1.836, 15.608], [5.021, 4.559, 13.05], [5.575, 8.185, 15.71], [7.014, 3.831, 18.617], [8.948, 1.962, 20.082], [1.769, 9.192, 17.167], [4.942, 1.927, 19.342], [2.809, 8.065, 16.099], [5.966, 9.539, 18.624], [0.906, 9.34, 18.801], [4.208, 7.232, 15.563], [10.49, 6.632, 18.223], [4.556, 5.873, 16.452], [0.642, 2.974, 15.49], [3.898, 10.334, 20.438], [5.506, 3.097, 15.101], [6.194, 1.441, 15.17]]}, "structure_after_r2SCAN": {"cell_angstrom": [10.5, 10.5, 30.0], "elements": "O O Si Si O O O O O Si O O O Si Si Si O O Si O Si O O Si O Si O Si O O O O O O O Si Si O Si O Si Si Si O O O Si Si O Si O O O O Si O O Si O O O O O O Si O O O O O Si O Hf O O O O Hf Hf Hf O O O O O Hf O Hf O Hf O O O O Hf Hf O O Hf O O O Hf Hf Hf O O O O Hf O O Hf O O Hf Hf O O O O O O O O Hf O Hf O O O O Hf O O O Hf Hf O Hf O O Hf O Y V O V V Y O O O O O O O O V O O O O V O O O O O V", "tags": "01011100010100111110101100111011011000000010000101000001101110110101001122121222111121212111222212121112122211222112112212211112111212212221121211111111111111111111111111", "positions_angstrom": [[4.548, 9.423, 6.355], [9.855, 3.48, 9.507], [1.286, 8.733, 8.964], [0.725, 2.461, 9.845], [6.502, 1.711, 12.975], [3.671, 1.76, 10.982], [8.358, 1.677, 8.526], [8.595, 7.397, 7.819], [8.01, 4.345, 7.631], [4.374, 5.588, 10.193], [7.079, 8.586, 5.866], [0.43, 1.49, 11.059], [4.397, 6.359, 8.742], [4.321, 5.8, 7.246], [6.419, 0.142, 12.585], [3.649, 0.794, 12.294], [8.94, 8.433, 10.301], [6.769, 6.179, 13.702], [9.355, 4.669, 10.833], [0.946, 1.65, 8.508], [9.367, 7.288, 9.257], [2.76, 8.645, 8.277], [5.95, 1.538, 9.748], [10.282, 6.81, 16.484], [8.089, 6.135, 5.64], [7.242, 4.876, 6.286], [6.612, 9.996, 14.066], [4.539, 2.392, 9.775], [7.537, 10.149, 11.533], [6.336, 0.711, 5.384], [0.502, 5.669, 15.527], [2.866, 5.741, 10.805], [6.229, 2.314, 7.423], [8.013, 9.45, 16.288], [0.317, 4.948, 11.48], [0.662, 1.818, 6.897], [0.393, 9.435, 6.29], [3.767, 2.085, 8.357], [6.037, 2.273, 5.825], [2.039, 2.406, 6.321], [8.977, 3.139, 8.095], [6.831, 1.205, 8.424], [0.905, 10.49, 11.524], [0.237, 0.528, 5.991], [6.647, 10.227, 7.803], [4.456, 2.57, 5.685], [3.451, 2.866, 6.94], [8.748, 9.087, 11.783], [1.895, 8.942, 5.848], [1.905, 4.563, 11.361], [9.952, 2.892, 6.812], [6.951, 3.549, 5.314], [3.434, 4.455, 7.222], [9.718, 8.455, 5.696], [8.378, 7.651, 6.232], [4.756, 4.002, 9.953], [1.872, 3.523, 10.085], [3.227, 8.516, 6.703], [10.128, 9.836, 12.199], [8.14, 3.998, 11.534], [2.212, 0.074, 12.438], [3.613, 6.975, 6.375], [4.185, 6.74, 13.707], [5.36, 6.315, 11.27], [6.135, 9.835, 6.305], [8.933, 5.871, 9.87], [0.512, 7.299, 9.141], [8.424, 8.143, 13.015], [0.296, 9.447, 7.903], [5.799, 5.492, 6.68], [5.381, 6.012, 12.89], [1.393, 9.614, 10.267], [1.407, 0.021, 22.935], [5.242, 8.775, 22.456], [8.751, 6.921, 15.935], [0.039, 0.025, 24.408], [1.648, 6.786, 20.632], [9.244, 1.771, 24.035], [1.407, 7.021, 22.934], [9.244, 8.769, 24.038], [1.525, 3.451, 20.746], [3.146, 4.025, 15.134], [4.061, 7.555, 20.387], [8.831, 9.625, 18.964], [5.287, 7.024, 24.414], [4.092, 0.436, 17.954], [8.099, 0.021, 24.463], [0.802, 5.149, 19.448], [2.519, 1.771, 22.651], [7.283, 5.205, 20.01], [3.278, 8.953, 18.143], [9.222, 4.695, 19.497], [0.04, 7.024, 24.408], [8.099, 3.522, 24.462], [3.992, 8.77, 24.039], [6.656, 7.021, 22.94], [4.104, 3.554, 20.764], [-0.008, 5.277, 22.451], [9.066, 3.072, 18.148], [7.767, 1.771, 22.652], [7.478, 1.173, 18.007], [2.165, 1.298, 18.869], [3.716, 5.496, 20.544], [1.407, 3.521, 22.934], [3.094, 1.963, 20.584], [8.098, 7.02, 24.465], [5.288, 0.023, 24.412], [7.768, 5.272, 22.651], [3.753, 1.625, 13.687], [1.558, 2.192, 17.025], [7.77, 8.77, 22.652], [5.288, 3.523, 24.414], [3.991, 5.271, 24.04], [2.157, 0.076, 16.465], [0.594, 3.691, 17.958], [3.992, 1.77, 24.041], [6.911, 1.78, 19.99], [6.846, 7.126, 20.74], [-0.007, 8.776, 22.451], [5.241, 5.276, 22.457], [2.794, 5.031, 18.852], [0.039, 3.522, 24.406], [2.847, 3.522, 24.462], [10.285, 1.304, 17.631], [5.364, 0.522, 16.328], [10.419, 0.38, 19.396], [8.898, 3.89, 16.237], [6.656, 0.02, 22.94], [6.677, 0.001, 20.83], [6.85, 3.536, 20.919], [4.895, 10.28, 12.105], [2.847, 0.021, 24.463], [2.403, 8.772, 20.086], [-0.008, 1.776, 22.449], [2.52, 8.772, 22.648], [1.356, -0.061, 20.84], [9.243, 5.271, 24.036], [6.656, 3.522, 22.94], [5.241, 1.776, 22.456], [7.544, 8.034, 14.812], [2.539, 3.878, 12.651], [2.846, 7.021, 24.461], [5.648, 8.767, 20.351], [2.519, 5.272, 22.65], [4.845, 3.961, 17.796], [7.597, 9.974, 17.832], [5.397, 5.42, 19.35], [3.866, 3.41, 13.88], [10.228, 4.12, 15.192], [7.339, 3.75, 13.59], [0.453, 8.296, 16.177], [9.494, 4.163, 13.717], [3.55, 2.296, 17.074], [7.698, 1.693, 15.388], [5.137, 4.385, 12.934], [5.69, 8.005, 15.641], [7.106, 3.692, 18.424], [9.021, 1.83, 19.852], [1.842, 9.01, 16.988], [5.018, 1.79, 19.146], [2.912, 7.839, 15.988], [6.042, 9.364, 18.407], [0.952, 9.183, 18.593], [4.325, 7.034, 15.487], [10.633, 6.45, 18.007], [4.691, 5.68, 16.364], [0.769, 2.761, 15.235], [3.945, 10.2, 20.201], [5.53, 2.972, 14.987], [6.202, 1.278, 15.017]]}, "run_times": ["melt and quench of 2 cells with the learned potential PET-MAD, 64 runs (170 atoms): 2,615 to 6,395 s each on 4 vCPUs (AMD EPYC, Intel Xeon).", "r²SCAN relaxation, 128 runs (170 atoms): 99 to 728 s each on 16 vCPUs (AMD EPYC, Intel Xeon).", "HSE06 single point, 4 runs (170 atoms): 606 to 1,028 s each on 16 vCPUs (AMD EPYC, Intel Xeon)."]}